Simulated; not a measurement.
{"formula": "EuIrSi3", "space_group": "I4mm", "property": "altermagnetism and spin splitting", "method": {"name": "r²SCAN", "program": "dft", "known_error": "Its classing of a given order agreed with a second analysis for all 137 antiferromagnets in our tests, so it is as sure as the calculated order and structure."}, "notes": ["The values leave out spin–orbit coupling.", "The remaining notes are on the crystal's structure and ground state.", "r²SCAN puts Eu's filled 4f levels too high, which narrows the gap of a compound of divalent Eu or closes it, and its volume can be 5% too small. It also binds trivalent Eu too weakly, by about 0.6 eV for each Eu atom beyond its usual error, in our test against measurement.", "r²SCAN can choose the wrong magnetic order in a metal."], "values": {"is_altermagnet": false, "largest_spin_moment_within_a_sphere_μB": 6.66}, "structure": {"cell": {"a": 4.224, "c": 9.862}, "sites": [["Eu", "2a", 0, 0, 0], ["Ir", "2a", 0, 0, 0.3468], ["Si", "2a", 0, 0, 0.586], ["Si", "4b", 0, 0.5, 0.2379]], "relaxed_in": "r²SCAN", "starting_structure": "a calculated one from the Materials Project"}, "ground_state": {"method": "r²SCAN", "program": "dft", "energy_above_hull_meV_per_atom": 0, "magnetic_order": "antiferromagnetic"}, "notes_on_the_results": {"notes": ["In the calculated order, spins are parallel out to 4.22 Å, and opposed in all of the Eu–Eu pairs at 5.77 Å and in none at 5.97 Å. The real crystal's pattern can be another.", "It isn't an altermagnet, since a translation takes one spin's atoms to the other's, which makes the two spins' bands the same at every k-point. None of the orders that were searched is one.", "The remaining notes are on the crystal's structure and ground state.", "Spin–orbit coupling takes the ground state's density of states at the Fermi level from 0.45 to 0.57 per eV per atom."]}}